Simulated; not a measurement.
{"formula": "Hf4SiN2", "space_group": "Cmcm", "property": "relaxed structure and formation energy", "method": {"name": "r²SCAN", "program": "dft", "known_error": "On compounds other than oxides and halides in our tests, it missed measured formation enthalpies by 0.06 eV per atom and volumes by 1.6% on average. Its competing phases and elements may have used any of our builds. Put on one zero, their energies agreed within 0.13 meV per atom in nine of ten, but about one magnetic run in fifty ended in another state."}, "notes": ["A learned potential took the relaxation's first steps, and DFT finished it. No distortion of lower symmetry was looked for, except any that an order of spins or orbitals brings, so the crystal may be unstable against one.", "The values with spin–orbit coupling rest on a further run, with no atom moved. All the others leave it out.", "The hull is built from a list of measured and predicted phases of these elements, in the same method. Most of those were relaxed by a learned potential and then loosely by DFT, which in a few left the potential's cell as it was.", "In our tests the cohesive energies of 22 transition metals missed by 0.4 eV per atom on average, and a compound carries its elements' errors in proportion.", "The states at the Fermi level are averaged over about 0.1 eV.", "A label such as Hf1 counts that element's sites, in the structure's order.", "The formation energy is relative to hcp Hf, diamond Si and N₂ molecules.", "Our list of phases has no other structure of this formula, so none was compared."], "structure": {"cell": {"a": 3.369, "b": 10.813, "c": 11.276}, "sites": [["Hf", "4a", 0, 0, 0], ["Hf", "4c", 0, 0.423, 0.25], ["Hf", "8f", 0, 0.27, 0.6099], ["Si", "4c", 0, 0.105, 0.25], ["N", "8f", 0, 0.3649, 0.0622]], "relaxed_in": "r²SCAN", "before_relaxation": {"source": "a calculated one from the Alexandria database", "space_group": "Cmcm", "cell": {"a": 3.389, "b": 10.819, "c": 11.333}, "sites": [["Hf", "4a", 0, 0, 0], ["Hf", "4c", 0, 0.4236, 0.25], ["Hf", "8f", 0, 0.2677, 0.6086], ["Si", "4c", 0, 0.1083, 0.25], ["N", "8f", 0, 0.3664, 0.0622]]}}, "values": {"formation_energy_eV_per_atom": -1.353, "energy_above_hull_meV_per_atom": 85, "cohesive_energy_eV_per_atom": 7.02, "band_gap_eV": 0.0, "states_at_fermi_level_per_eV_per_atom": 0.38, "unenhanced_sommerfeld_coefficient_mJ_per_K2_per_mol_of_atoms": 0.89, "density_g_per_cm3": 12.45, "volume_Å3_per_atom": 14.67, "magnetic_order": "none", "formation_energy_with_spin_orbit_eV_per_atom": -1.355, "band_gap_with_spin_orbit_eV": 0.0, "states_at_fermi_level_with_spin_orbit_per_eV_per_atom": 0.37, "dimensions_of_bonding": 3, "is_polar": false, "nearest_neighbours_Å": {"Hf–N": 2.2, "Hf–Si": 2.59}, "neighbours": {"Hf1": "4 N at 2.34 Å, 2 Si at 3.04 Å and 12 Hf at 3.17 to 3.39 Å", "Hf2": "2 N at 2.21 Å (147° apart), 2 Si at 2.59 Å and 10 Hf (4 at 3.11, 2 at 3.37 and 4 at 3.39 Å)", "Hf3": "3 N (1 at 2.20 and 2 at 2.29 Å), 2 Si at 2.68 Å and 10 Hf at 3.03 to 3.37 Å", "Si": "8 Hf (2 at 2.59, 4 at 2.68 and 2 at 3.04 Å)", "N": "6 Hf at 2.20 to 2.34 Å [NHf₆ octahedron, angles 85 to 96°]"}, "shortest_distances_of_other_pairs_Å": {"Si–Si": 3.37}, "lowest_mixture_of_other_formulas": [{"formula": "Hf3SiN", "space_group": "Cmcm", "share_of_atoms": 0.714, "formation_energy_eV_per_atom": -1.246, "structure_is_from": "Alexandria"}, {"formula": "HfN", "space_group": "P6_3/mmc", "share_of_atoms": 0.286, "formation_energy_eV_per_atom": -1.918, "structure_is_from": "OQMD"}], "energy_above_that_mixture_meV_per_atom": 85}, "notes_on_the_results": {"notes": ["Through its 4 N, Hf1 shares edges with 4 Hf, and corners with 12 Hf (Hf–N–Hf 92 to 176°). Through its 2 N, Hf2 shares corners with 10 Hf (Hf–N–Hf 87 to 169°). Through its 3 N, Hf3 shares edges with 3 Hf, and corners with 9 Hf (Hf–N–Hf 87 to 176°). That count leaves out Si.", "The HfN in the mixture lies 39 meV per atom below a measured form, which is in space group Fm-3m (COD 1539063).", "No lower state came from starting with parallel spins."]}, "run_times": {"relaxation_and_ground_state": ["The learned potential PET-MAD, first guess at the structure, which DFT may not use (14 atoms): 10 s on 4 vCPUs (AMD EPYC).", "r²SCAN single point, 4 runs (14 atoms): from 19 s (48 k-points, spin-polarised) to 2.6 min (450 k-points) on 4 vCPUs, summing to 3.6 min.", "r²SCAN single point (14 atoms, 192 k-points, spin-polarised, light settings): 19 s on 16 vCPUs (AMD EPYC).", "r²SCAN relaxation (14 atoms, 192 k-points, 6 steps): 17 s on 16 vCPUs (AMD EPYC).", "r²SCAN single point with band energies (14 atoms, 240 k-points, bands at 206 k-points): 88 s on 4 vCPUs (Intel Xeon Platinum 8259CL).", "r²SCAN single point with density of states (14 atoms, 96 k-points, 768-point k-mesh for the density of states): 69 s on 4 vCPUs (Intel Xeon Platinum 8259CL).", "r²SCAN+SOC single point with density of states (14 atoms, 96 k-points, 768-point k-mesh for the density of states): 4 s on one H100 GPU.", "Together these used 35 vCPU-minutes and 4 s of an H100."]}}